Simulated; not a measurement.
{"formula": "VMn3Rh4", "space_group": "Pmmm", "property": "Bader charges", "method": {"name": "r²SCAN, with Bader's analysis of the density", "program": "our DFT code", "known_error": "In our tests on over 100 crystals, our DFT code's and VASP's mean charges of an element differed by 0.01 e in the median, and by about 0.3 e at most, in perchlorates, where our DFT code's match a calculation with all the electrons."}, "notes": ["A Bader charge is not an oxidation state: in a salt it's usually smaller, and in an alloy it also counts how the atoms share the space.", "Our own script averages the atoms' charges, and gives any maximum of the density on a bond between two like atoms of a non-metal or metalloid to those atoms.", "Electrons between the atoms, as in an electride, count as an atom's unless the density has a maximum there.", "The remaining notes are on the crystal's structure and ground state.", "r²SCAN can give a metal moments that are too large, or that the real one lacks, and can choose the wrong order.", "r²SCAN's large moments on Mn made several metals' volumes over 5% too large in our tests."], "structure": {"cell": {"a": 3.056, "b": 4.29, "c": 8.516}, "sites": [["V", "1a", 0, 0, 0], ["Mn", "1c", 0, 0, 0.5], ["Mn", "2r", 0, 0.5, 0.2531], ["Rh", "1f", 0.5, 0.5, 0], ["Rh", "1h", 0.5, 0.5, 0.5], ["Rh", "2s", 0.5, 0, 0.2366]], "relaxed_in": "r²SCAN", "starting_structure": "a calculated one from the Alexandria database"}, "values": {"mean_charges_e": {"V": 1.25, "Mn": 0.8, "Rh": -0.91}, "mean_basin_volumes_Å3": {"V": 9.3, "Mn": 10.6, "Rh": 17.7}}, "ground_state": {"method": "r²SCAN", "program": "our DFT code", "energy_above_hull_meV_per_atom": 18, "magnetic_order": "ferromagnetic"}, "notes_on_the_results": {"notes": ["The remaining notes are on the crystal's structure and ground state.", "The crystal lies 18 meV per atom above another structure of this formula, one from our own calculations in space group Cmcm."]}, "run_times": {"this_property": ["Our DFT code, r²SCAN single point with Bader charges (8 atoms, 800 k-points, spin-polarised): 31 s on 16 vCPUs (AMD EPYC)."]}}